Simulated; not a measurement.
{"formula": "Sc4In3Sn", "space_group": "Pmm2", "property": "optical response and colour of a metal", "method": {"name": "r²SCAN", "program": "dft", "known_error": "In our tests on 21 metals, its reflectance near 633 nm missed the measured one by 4 percentage points in the median, but by 19 to 28 in copper, TiN and AuAl₂, and in an earlier test by 38 in VN."}, "notes": ["The spectrum is that of independent particles, without local fields or spin–orbit coupling. The free electrons' damping isn't calculated, but taken as 0.1 eV. The transitions between bands are smeared by 0.1 eV, and their lifetimes, which would smooth peaks and dips, are left out.", "A reflectance is a flat surface's at normal incidence, and the colour is that of its mirror reflection in daylight. They and ε are means over polarisations. The film is free-standing and has that mean ε, and the sunlight is AM1.5G. The sphere is far smaller than the wavelength, and a value for a range is a mean over photon energy. The dip is the lowest clear local minimum from 390 to 750 nm, and its place is only rough.", "The lowest plasmon is taken as the first energy at which ε₁ rises through zero with an ε₂ under 2, or under 5 if that zero is sharp. The strongest peak of energy loss can lie far higher. Over 8 eV ε₁ often grazes zero, so the plasmon can be many eV wide, and another zero could have counted. Its energy hasn't been tested against measurement."], "structure": {"cell": {"a": 4.133, "b": 4.325, "c": 10.801}, "sites": [["Sc", "1a", 0, 0, 0], ["Sc", "1b", 0, 0.5, 0.5019], ["Sc", "1c", 0.5, 0, 0.2632], ["Sc", "1d", 0.5, 0.5, 0.7637], ["In", "1a", 0, 0, 0.7249], ["In", "1b", 0, 0.5, 0.2276], ["In", "1c", 0.5, 0, 0.5401], ["Sn", "1d", 0.5, 0.5, 0.0387]], "relaxed_in": "r²SCAN", "starting_structure": "a guess, made by putting other elements into a known structure and scaling its cell"}, "values": {"unscreened_plasma_energy_of_free_electrons_eV": 3.08, "least_unscreened_plasma_energy_over_polarisations_eV": 2.43, "polarisation_of_plasmon_and_onset": "along a", "lowest_plasmon_eV": 12.84, "interband_onset_eV": null, "reflectance_percent": {"450 nm": 38, "550 nm": 45, "633 nm": 48, "650 nm": 48}, "permittivity_at_633_nm": {"ε1": 2.4, "ε2": 15}, "dip_in_reflectance": {"wavelength_nm": 400, "reflectance_percent": 34}, "interband_ε2": {"0.5 eV": 43, "0.75 eV": 24, "1 eV": 22, "1.25 eV": 17, "1.5 eV": 17, "2 eV": 15, "3 eV": 8.5, "5 eV": 14}, "colour_CIELAB": {"L*": 73, "a*": -1, "b*": 8, "C*": 8}, "sunlight_absorbed_by_an_opaque_piece_percent": 50, "daylight_through_a_10_nm_film_percent": 33, "width_of_hyperbolic_range_eV": 0.0, "absorption_of_a_small_sphere_in_water_um2_per_um3": {"400 to 700 nm": 19, "700 to 1350 nm": 7.6}, "mean_interband_ε2_from_800_to_2500_nm": 23}, "ground_state": {"method": "r²SCAN", "program": "dft", "energy_above_hull_meV_per_atom": 96, "magnetic_order": "none"}, "notes_on_the_results": {"notes": ["The free electrons' plasma energy is 3.08 eV (3.9 along a, 2.8 along b and 2.4 along c). The plasmon is given for light polarised along a, where the crystal conducts best. That polarisation's ε₁ first rises through zero at 1.57 eV, but with an ε₂ of 13 that is too damped to count as a plasmon. The lowest zero that is sharp, or has little loss, is the plasmon at 12.84 eV.", "Up to 8 eV, the mean ε₂ of the transitions between bands has a local peak of 14 at 4.9 eV. For light polarised along a, the ε₂ of the transitions between bands is already over 1 at 0.3 eV, the lowest energy that is looked at, so no onset is given. A clear window, in which it stays under 1 just above the plasmon, is looked for only where the plasmon lies under 5 eV.", "At 633 nm, by axis, ε is 2.5 + 12i along a, 7.4 + 18i along b and −2.6 + 14i along c. Depending on the polarisation, it reflects 43% along a, 48% along b and 52% along c, a contrast of 10 points by the unrounded values.", "Between 0.5 and 5 eV, a small sphere of it in water absorbs with its most prominent peak at 2.85 eV, where its cross-section for each volume is 24 μm² per μm³ and ε is 2.2 + 8.2i for the polarisation that absorbs most. By 5 eV that cross-section has risen further, to 39. The sphere's plasmon needs ε₁ near −3.5 and a small ε₂.", "From 0.99 eV to 2.49 eV, ε₁ is negative for one polarisation and positive for another, and that is the widest of several such stretches. But to count as hyperbolic it has to be larger in size than ε₂ in both, and no such range is 0.05 eV wide. Within that stretch it comes nearest at 1.28 eV, where ε is −6.7 + 17i along a, 0.21 + 13i along b and 9.7 + 24i along c."]}, "run_times": {"this_property": ["r²SCAN single point with independent-particle optics (8 atoms, 280 k-points, 70-point k-mesh for the optics, 127 bands, k·p interpolation between the k-points): 75 s on 4 vCPUs (AMD EPYC)."]}}